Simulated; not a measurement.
{"formula": "Sr3Mn2HfO9", "space_group": "P-3m1", "property": "lattice thermal conductivity", "of": {"temperature_K": 300}, "method": {"name": "harmonic phonons by finite displacements in r²SCAN+U", "program": "Our DFT code for the forces and phonopy 4.13 for the interpolation, with our own scripts for the force constants and sums", "known_error": "In our tests of r²SCAN, 11 of 136 crystals with a measured structure had an imaginary mode, and in 7 crystals whose lowest mode was at 20i to 73i cm⁻¹, VASP's lay within 9 cm⁻¹ of it."}, "notes": ["The values leave out spin–orbit coupling.", "The remaining notes are on the crystal's structure and ground state.", "In our tests on oxides, the gap in r²SCAN with a U missed measured ones by 0.5 eV on average, and was about as often too wide as too narrow.", "r²SCAN+U can choose the wrong magnetic order, or give one to a crystal that really has none."], "caution": "Some of these results are doubtful; see the notes after them.", "structure": {"cell": {"a": 5.503, "c": 6.776}, "sites": [["Sr", "1a", 0, 0, 0], ["Sr", "2d", "1/3", "2/3", 0.317], ["Mn", "2d", "1/3", "2/3", 0.8386], ["Hf", "1b", 0, 0, 0.5], ["O", "3e", 0.5, 0, 0], ["O", "6i", 0.1735, 0.8265, 0.677]], "relaxed_in": "r²SCAN+U (U = 1.7 eV on Mn)", "starting_structure": "a calculated one from the Alexandria database"}, "values": {"conductivity_W_per_m_K": null}, "ground_state": {"method": "r²SCAN+U", "program": "our DFT code", "energy_above_hull_meV_per_atom": 15, "magnetic_order": "antiferromagnetic"}, "notes_on_the_results": {"notes": ["No conductivity was calculated, since the Boltzmann equation needs every phonon to be real.", "There are imaginary modes at 1 of the 4 wavevectors that were calculated. The lowest calculated mode is 54i cm⁻¹ at A. It has 100% of its kinetic energy on O, and moves the atoms mostly perpendicular to c. O moves furthest. So the crystal would distort at 0 K, unless zero-point motion prevents it. Heat can make such a structure stable, which harmonic phonons can't show."]}, "run_times": {"this_property": ["Our DFT code, r²SCAN+U single point (15 atoms, 144 k-points, spin-polarised): 39 s on 4 vCPUs (AMD EPYC).", "Our DFT code, r²SCAN+U single point, 56 runs (spin-polarised): from 11 s (15 atoms, 144 k-points) to 62 s (30 atoms, 72 k-points) on 16 vCPUs, summing to 37 min.", "Our DFT code, PBEsol+U single point, 2 runs (15 atoms, spin-polarised): 13 s (4×4×4 k-mesh) and 35 s (288 k-points) on 4 vCPUs (AMD EPYC).", "Our DFT code, PBEsol+U relaxation (15 atoms, 4×4×4 k-mesh, spin-polarised, 5 steps): 23 s on 4 vCPUs (AMD EPYC).", "Our DFT code, PBEsol+U single point with band energies (15 atoms, 288 k-points, bands at 38 k-points, spin-polarised): 16 s on 16 vCPUs (AMD EPYC).", "Our DFT code, PBEsol+U single point with band energies, 5 runs (15 atoms, 288 k-points, spin-polarised): from 33 s (bands at 6 k-points) to 40 s (bands at 19 k-points) on 4 vCPUs (AMD EPYC), summing to 3.1 min.", "Our DFT code, PBEsol+U DFPT permittivity and Born charges with their ground state (15 atoms, 100 k-points, further k-points of its own for the field's response, spin-polarised): 44 s on 16 vCPUs (AMD EPYC).", "phonopy, phonon spectrum and thermal properties from given force constants (15 atoms): 5 s on 4 vCPUs (AMD EPYC).", "phonopy, phonon density of states from given force constants (15 atoms): 4 s on 4 vCPUs (AMD EPYC).", "Together these used 11 vCPU-hours."]}}